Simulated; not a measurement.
{"formula": "Cd4Te3S", "space_group": "Pmm2", "property": "point defect", "of": {"defect": "N on S's site"}, "method": {"name": "HSE06 supercell at one k-point, with the atoms held where r²SCAN+rVV10 left them after a search in PBEsol, and corrected for its size", "program": "VASP 6.6.1, with our DFT code for the band gap and the permittivities, and pydefect 0.10.1 for the correction", "known_error": "Only two deep acceptors' levels were checked, which were 0.06 and 0.13 eV deeper than measured."}, "notes": ["Charges from +3 to −1 were calculated, in a supercell of 48 atoms whose images lie 11.0 Å apart. There, at one mean-value k-point, away from Γ, VASP relaxed 17 defect structures with PBEsol, and then, with r²SCAN+rVV10, the best at each charge that the defect held. A relaxation stops, often at its first step in the second functional, once it is predicted to gain under 4 meV more in the first or 8 meV in the second, and that gain is counted. One that runs out of steps may have up to 50 meV left. The size correction (after Kumagai and Oba) uses a static permittivity of 10.3 to 10.6 by axis.", "Only the nearest neighbours are listed, so longer bonds may be left out.", "A shallow level's depth isn't the hybrid's own, since the model takes its mass and permittivity from the study in r²SCAN.", "The remaining notes are on the crystal's structure and ground state.", "Without spin–orbit coupling, a narrow gap in r²SCAN+rVV10 of a compound of Sb, Te, Hg or Tl can be too wide as well as too narrow.", "With spin–orbit coupling a gap in r²SCAN+rVV10 is usually too narrow, so it needn't be nearer the real one than the gap without."], "caution": "Some of these results are doubtful; see the notes after them.", "values": {"host_band_gap_eV": 1.35, "stable_charges": [0, -1], "transition_levels": [{"charges": "0/-1", "above_valence_band_eV": 0.04, "below_conduction_band_eV": 1.31, "kind": "shallow acceptor"}]}, "structure": {"cell": {"a": 4.493, "b": 9.017, "c": 6.305}, "sites": [["Cd", "1a", 0, 0, 0], ["Cd", "1b", 0, 0.5, 0.0561], ["Cd", "2h", 0.5, 0.2697, 0.4989], ["Te", "1c", 0.5, 0, 0.2673], ["Te", "2g", 0, 0.2628, 0.7653], ["S", "1d", 0.5, 0.5, 0.2623]], "relaxed_in": "r²SCAN+rVV10", "starting_structure": "a calculated one, made by putting other elements into a structure from the Materials Project or the Crystallography Open Database and relaxing it with the learned potential PET-OMat"}, "ground_state": {"method": "r²SCAN+rVV10", "program": "our DFT code", "energy_above_hull_meV_per_atom": 21, "magnetic_order": "none"}, "notes_on_the_results": {"notes": ["VASP then ran HSE06 on two of the defect's structures and on the perfect cell, with the atoms held. Those are the states that were stable in r²SCAN or might become so, and the hybrid hasn't tested any other charge. The valence-band top is the perfect cell's highest level, moved by r²SCAN's step from its k-point to the true top, and the gap of 1.3 eV is HSE06's by our DFT code. These values leave out spin–orbit coupling, which narrows the ground state's gap by 0.18 eV.", "As the Fermi level rises through the gap, the defect's charge goes from 0 to −1. (0/−1) is shallow: no deeper state of its hole was found, and a hydrogen-like model with a calculated band mass of 0.35 free-electron masses binds it by roughly 0.044 eV. No positive state was found to be stable in the gap.", "Counting from the valence-band top, the study from r²SCAN+rVV10's energies, in the same gap, has (0/−1) shallow, about 0.044 eV from the valence-band top by a hydrogen-like model.", "At a charge of −1, it has 4 Cd at 2.18 Å, where S had 4 Cd at 2.56 to 2.60 Å.", "In HSE06 some of the charge is in a band at a charge of 0, so that state is left out.", "These further numbers aren't settled. A state at a charge of 0 isn't counted, since some of the charge is in a band. If it is counted, then by HSE06's own states, at 0 and −1, (0/−1) lies 0.07 eV inside the valence band. The energy of so spread a hole depends on the cell. At its one k-point, the perfect crystal's highest filled level lies 0.33 eV below the valence-band top, and the hole gains up to 0.09 eV by exchange with itself.", "The remaining notes are on the crystal's structure and ground state.", "Another structure of this formula, one from Alexandria in space group Pmn2_1, lies 7 meV per atom below the crystal."]}, "run_times": {"this_property": ["Our DFT code, r²SCAN single point, 2 runs (8 atoms): 12 s (140 k-points) and 21 s (36 k-points) on 4 vCPUs (AMD EPYC).", "Our DFT code, r²SCAN single point with band energies, 4 runs (8 atoms): from 11 s (96 k-points, bands at 4 k-points) to 65 s (96 k-points, bands at 108 k-points) on 4 vCPUs, summing to 2.3 min.", "Our DFT code, HSE06 single point (8 atoms, 72 k-points): 81 s on 16 vCPUs (AMD EPYC).", "Our DFT code, r²SCAN DFPT Γ-point phonons, permittivity and Born charges with their ground state (8 atoms, 96 k-points, 350-point k-mesh for the density and further k-points of its own for the field's response): 9.9 min on 4 vCPUs (Intel Xeon Platinum 8488C).", "pydefect, finite-size charge corrections, 20 runs: 1 to 5 s each on 4 vCPUs, summing to 43 s.", "Its runs, timed or not, include those on the perfect crystal, and the semilocal search for the defect's structures."]}}